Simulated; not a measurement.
{"what": "Modifying a surface, as before an etch: added F, on bare Mo(100)", "coverage": "1 F atom in the cell, which is 1.3 per nm², or 1/8 for each (1×1) cell of the unreconstructed face", "series": "The coverage changes, through 1, 2, 4, 6, 8, 12, 16 and 24 in the cell.", "method": "Plane-wave PAW DFT in our DFT code, with a smooth cutoff centred on 570 eV, a shifted 4×4 mesh, a dipole correction, and Gaussian smearing of 0.2 eV, extrapolated to zero. Slabs and gases were relaxed in r²SCAN+rVV10. RPBE and rev-vdW-DF2 are single points on the r²SCAN+rVV10 structures and lattice, and of those only rev-vdW-DF2 has dispersion. The cell keeps the untreated lattice, so a modified layer can be strained. Energies have no zero-point, thermal or spin–orbit terms, and none is a barrier. Each slab's energy had a search for lower electronic states, spin-polarised ones included. Each gas is the lowest of a few shapes, in each functional's own lowest spin, which needn't be the measured ground state.", "starting_surface": "Mo₅₆, over 79.1 Å². The slab was cut from the bulk crystal, with 7 atomic layers. The lowest 2 are held at the bulk's places. It lacks any reconstruction that needs a larger cell or another number of atoms, which the real clean face can have.", "search": "Basin hopping with short anneals, on the learned potentials PET-MAD-XS and PET-MAD-S (1.6), which have no spin, tried 4,540 structures, with the added atoms on the surface, in its bonds and beneath it. The lowest structures on like materials and with other added elements were also tried here, first on a learned potential. The surface's own atoms could move, but none was added or lost. A structure didn't count if a molecule had come off, if two like added atoms had bonded, if one lay among the held atoms, or if it stood over 6 Å above the starting top. DFT calculated 7 of them and relaxed 6, with PET-MAD-S choosing the optimiser's steps. The lowest in this cell needn't be the real surface's form, nor one that it can reach.", "known_errors": "This kind's check against measurements passed for structures, and missed for energies and levels. In r²SCAN+rVV10, 25 bond lengths of adatoms on metals, Si and Ge were off by a mean 1.3% (0.03 Å), and the commonest site was right in all 30 layers, though for I on Ni(100) the lowest structure was a rebuilt one, and not the measured overlayer. It overbound H, O, Cl and I on metals by a mean 12% of the bond to the free atom (0.41 eV in 14 cases, against a mark of 8%), and by 28% in the four with a halogen. On those 14, rev-vdW-DF2 erred by 12% and RPBE by 5%. They take the lowest calculated coverage, which can be below the measured one. In r²SCAN+rVV10, eight changes of a work function, ionisation energy or electron affinity were off by a mean 38% (0.51 eV, against a mark of 25%), and 11 of 12 measured signs were right. The largest error was 87% (2.6 eV), for O on diamond, where the search found a rebuilt layer that the real surface needn't have. Against nine measured enthalpies of reactions among main-group gases, the bare electronic energies were off by a mean 2% (0.16 eV) in r²SCAN+rVV10, 8% in RPBE, 5% in rev-vdW-DF2 and 2% in HSE06. Against four of tungsten's fluorides, which also lack spin–orbit coupling, r²SCAN+rVV10 overbound by a mean 7% (0.9 eV). Removal energies haven't been checked against measurements, and aren't etch rates. They can jump by several eV between coverages, with how well the hole heals. Of about 1,600 whose remaining atoms another calculation also reached, a fifth were over 10% lower with the rest in its lowest known form. RPBE's removal energies can be far below the others'. In one test each on Si, TiN and HfO₂, relaxing the slabs in RPBE at its own volume raised them by 1, 5 and 19% (up to 0.65 eV), which closed under a fifth of that difference. A second search, twice as hard and from another seed, ended over 0.05 eV a cell above or below the first in 3 of 78 plain overlayers, and in 33 of 76 rebuilt layers. Those 33 differed by a median 3% of the mean reaction energy (0.04 eV), and four by over 10%. On the same structures and one k-point, VASP differed from our DFT code by a mean 0.7% in both 173 reaction energies (0.01 eV) and 100 removal energies (0.03 eV). ", "doubts": ["Some of these results are doubtful; see the notes after them."], "lowest_structure_in_r²SCAN+rVV10": "The added atoms lie on the surface, and break none of its back bonds. These changes count from a shifted, turned or mirrored copy of the starting surface, which is nearer to this structure.", "reaction_energies_eV (negative is downhill)": [{"reaction": "1/2 F₂(g) → F(surface)", "mean_from_the_starting_surface": {"r²SCAN+rVV10": -4.61, "RPBE": -4.08, "rev-vdW-DF2": -4.33}, "methods_on_its_sign": "they agree"}, {"reaction": "F(g) → F(surface)", "mean_from_the_starting_surface": {"r²SCAN+rVV10": -5.47, "RPBE": -5.06, "rev-vdW-DF2": -5.51}, "methods_on_its_sign": "they agree"}, {"reaction": "HF(g) → F(surface) + 1/2 H₂(g)", "mean_from_the_starting_surface": {"r²SCAN+rVV10": -1.8, "RPBE": -1.38, "rev-vdW-DF2": -1.62}, "methods_on_its_sign": "they agree"}], "taking_off_an_atom": {"about": "The energy to take one atom of the surface into the gas, alone or with ligands from within 5 Å. PET-MAD-S ranked up to 12 unlike atoms that have enough within that reach, mostly with only their own and the nearest others, and DFT relaxed what the easiest of those left behind. That had no further search, so each value is an upper bound on its reaction's energy in this cell. A lone atom was taken from a modified site. Bonds and moves are net changes, since a like atom can drop into the hole. Only these products were tried.", "from_this_surface": [{"leaves_as": "Mo(g)", "its_unpaired_electrons_in_r²SCAN+rVV10": 6, "energy_eV": {"r²SCAN+rVV10": 6.44, "RPBE": 5.84, "rev-vdW-DF2": 7.1}, "methods_on_the_sign": "they agree", "bonds_cut": {"Mo–Mo": 6, "Mo–F": 1}, "atoms_tried": 1, "largest_move_of_the_rest_Å": 1.42, "doubts": ["Some of these results are doubtful; see the notes after them."], "notes_on_the_results": {"doubts": ["It's magnetic in r²SCAN+rVV10 (11.5 μB over all atoms) but hardly or not at all in RPBE, so that may be r²SCAN's known excess of magnetism."]}}], "from_the_starting_surface": [{"leaves_as": "Mo(g)", "its_unpaired_electrons_in_r²SCAN+rVV10": 6, "energy_eV": {"r²SCAN+rVV10": 6.42, "RPBE": 5.95, "rev-vdW-DF2": 7.12}, "methods_on_the_sign": "they agree", "bonds_cut": {"Mo–Mo": 6}, "atoms_tried": 3, "largest_move_of_the_rest_Å": 0.22, "doubts": ["Some of these results are doubtful; see the notes after them."], "notes_on_the_results": {"doubts": ["It's magnetic in r²SCAN+rVV10 (11.4 μB over all atoms) but hardly or not at all in RPBE, so that may be r²SCAN's known excess of magnetism."]}}]}, "the_modified_layer": {"about": "All in r²SCAN+rVV10, as means over each group. For the surface's own atoms, two numbers are the values before and after the modification. Bonds are judged by distance. A back bond joins two of the starting surface's atoms, other than H and terminal groups, and counts as broken once it's 25% longer or another atom has gone into it. ICOHP (more negative for a stronger covalent bond, and not a bond energy) and the bond order ICOBI come from our DFT code's own, still provisional projection, and compare only between bonds of the same elements. Bader's charges are left out where their basins are in doubt. Löwdin's depend on the projection, and show only trends.", "added_atoms": [{"atoms": "1 F, bonded to 2 Mo", "height_over_those_Å": 1.67, "Bader_charge_e": -0.74, "Löwdin_charge_e": -0.53, "F–Mo": {"length_Å": 2.131, "ICOHP_eV": -2.55, "ICOBI": 0.29}}], "lowest_and_highest_added_atom_over_the_starting_top_Å": [1.74, 1.74], "mean_distance_to_the_nearest_like_added_atom_Å": {"F": 8.89}, "the_surface's_atoms": [{"atoms": "2 Mo, bonded to 1 F of the added atoms", "rise_Å": 0.07, "Bader_charge_e": [-0.1, 0.27], "change_of_Löwdin_charge_e": 0.26, "back_bonds_an_atom": {"before": 6.0, "kept": 6.0}, "kept_back_bonds": {"to": "Mo", "length_Å": [2.713, 2.723], "ICOHP_eV": [-2.18, -2.07], "ICOBI": [0.605, 0.587]}}], "broken_back_bonds_in_the_cell": 0, "the_cell's_net_and_summed_absolute_moments_μB": {"before": [6.67, 10.8], "after": [6.73, 10.9], "note": "9.1 of that last sum lies on the held atoms at the slab's back, and not in the modified layer."}}, "levels_eV": {"work_function_before_and_after": {"r²SCAN+rVV10": [4.15, 4.31], "RPBE": [3.91, 4.08], "rev-vdW-DF2": [4.36, 4.53]}, "its_change": {"r²SCAN+rVV10": 0.16, "RPBE": 0.18, "rev-vdW-DF2": 0.17}}, "other_structures": {"others_that_r²SCAN+rVV10_relaxed_to_within_0.01_to_0.2_eV_a_cell": 1, "some_with_other_sites_or_bonds (which needn't be the next lowest)": [{"r²SCAN+rVV10_energy_above_this_one_eV_a_cell": 0.15, "added_atoms": "1 F bonded to 1 Mo. Broken bonds of the surface's own: 0."}]}, "structure": {"about": "Relaxed in r²SCAN+rVV10, in Cartesian Å, and without its 32 deepest atoms.", "cell": [[8.893, 0.0, 0.0], [0.0, 8.893, 0.0], [0.0, 0.0, 29.0]], "added": ["F 7.78 3.33 13.04"], "others": ["Mo 6.74 4.16 11.37", "Mo 8.82 2.51 11.37", "Mo 2.26 8.66 11.30", "Mo 4.41 6.90 11.30", "Mo 6.66 8.63 11.30", "Mo 0.01 6.93 11.29", "Mo 4.42 2.45 11.29", "Mo 2.24 4.22 11.29", "Mo 6.67 6.63 9.87", "Mo 8.89 0.04 9.87", "Mo 4.44 4.46 9.86", "Mo 2.23 2.21 9.86", "Mo 4.45 0.02 9.85", "Mo 2.22 6.65 9.85", "Mo 6.66 2.22 9.84", "Mo 0.01 4.45 9.84", "Mo 4.45 6.67 8.28", "Mo 2.22 8.89 8.28", "Mo 6.66 4.44 8.27", "Mo 0.00 2.23 8.27", "Mo 8.89 6.67 8.27", "Mo 6.67 8.89 8.27", "Mo 2.23 4.44 8.26", "Mo 4.44 2.23 8.26"]}, "notes_on_the_results": {"doubts": ["It's magnetic in r²SCAN+rVV10 (10.9 μB over all atoms) but hardly or not at all in RPBE, so that may be r²SCAN's known excess of magnetism.", "Of the starting surface: It's magnetic in r²SCAN+rVV10 (10.8 μB over all atoms) but hardly or not at all in RPBE, so that may be r²SCAN's known excess of magnetism."]}, "run_times": ["r²SCAN+rVV10 relaxation of the starting surface in our DFT code, with other functionals' single points (56 atoms): 2,791 s on 32 vCPUs (AMD EPYC).", "r²SCAN+rVV10 relaxations of a gas in our DFT code, with other functionals' single points, 5 runs (1 to 2 atoms): 29 to 1,851 s each on 8 vCPUs (AMD EPYC).", "r²SCAN+rVV10 relaxations with the treatment undone, in our DFT code (56 atoms): 1,152 s on 32 vCPUs (AMD EPYC 9755).", "r²SCAN+rVV10 relaxations of the surfaces that products leave behind, in our DFT code, with other functionals' single points, 2 runs (55 to 56 atoms): 1,479 to 1,841 s each on 32 vCPUs (AMD EPYC).", "basin hopping on the learned potentials PET-MAD-XS and PET-MAD-S (1.6), 2 runs (57 atoms): 565 to 780 s each on 16 vCPUs (AMD EPYC, Intel Xeon).", "r²SCAN+rVV10 relaxations of a coverage's candidates in our DFT code, with other functionals' single points (57 atoms): 7,611 s on 32 vCPUs (AMD EPYC).", "relaxations with a learned potential, and not DFT, 2 runs (57 atoms): 1 s each on one shared H100."]}